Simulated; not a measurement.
{"material": "ZrO2 with Al on 6.25% of the cation sites and Ta on 6.25% of the cation sites, as a (001) film at -2% biaxial strain", "series": ["Fluorite oxides with 2 Al on cation sites and 2 Ta on cation sites, in a cell of 32 formula units, as a (001) film at -2% strain: the host changes", "ZrO2 with 2 X on cation sites and 2 Ta on cation sites, in a cell of 32 formula units, as a (001) film at -2% strain: the element X changes", "ZrO2 with 2 Al on cation sites and 2 Ta on cation sites, in a cell of 32 formula units, as a (001) film: the strain changes"], "method": "Plane-wave PAW DFT in our DFT code, with static nuclei, in a neutral periodic cell of 32 formula units, Zr28Al2Ta2O64. Structures were searched with the learned potential PET-MAD, which also proposed the steps, and relaxed on r²SCAN+rVV10's forces at the k-point (¼, ¼, ¼). Values in r²SCAN, PBEsol and LDA are each relaxed again in that functional, on its own lattice, and HSE06's are single points on the r²SCAN+rVV10 structures. Energies, gaps and charges are taken on four k-points that include Γ, after a search for lower electronic states, which also tries spin in the main method, and in the others if the gap is narrow. A gap is between the last filled and the first empty level there, a defect's included. The smooth cutoff is centred at 570 eV, or 510 eV in HSE06. The film is a bulk cell with no surfaces, whose plane is held at this strain from the same composition's stress-free polar phase (positive is tensile). It can stretch and shear out of that plane. The polar phase's long axis is a, its polar and spacer layers alternate along b, and its polar axis is c. Space groups are those of the pure oxides. The starting state was tested for a plateau by relaxing its atoms further, towards 0.001 eV/Å, and then its cell if they moved, and any fall of over 0.5 meV per formula unit was kept. The reversed states and any minimum on a route weren't tested so. The cations are in one fixed quasi-random arrangement. VASP 6.6.1 repeated the r²SCAN+rVV10 points at (¼, ¼, ¼) and 600 eV. Coordinations are Hoppe's effective ones, with their weighted bond lengths. The dopants' and vacancies' sites aren't searched again in the reversed state, so it can differ in energy. Uniform reversal is a climbing elastic band on which the rows of anions along c are held in step, as is the ions' net shift along a and b. The atoms are otherwise free. A barrier is its top over the starting state. That top wasn't tested for a second unstable direction, so a lower way may lie beside it. The polarisation is half the charge that a reversal moves along c, by Berry phases. Those phases, and the images' and the reversed state's energies, are at (¼, ¼, ¼). The steepest slope is the field along c at which the band's own path would run downhill throughout. Nothing is relaxed in a field, so it only estimates the intrinsic coercive field. Real films switch by nuclei and moving walls, at lower fields. The free path holds no atoms, and its barrier depends on the cell's size. It was searched with PET-MAD, on which its way between the saddles rests. The other methods have only the saddle that is highest in the main one.", "known_errors": ["The checks against measurements give mean differences, for r²SCAN+rVV10 unless another method is named. Our marks were set beforehand. A value's is in brackets, and changes between compositions or stresses have to be within 50% of their size, with 80% going the right way.", "The polarisation by the tetragonal route, against spontaneous ones inferred from Y-doped HfO2 films: 12% off on 3 values (mark 20%). This met our marks.", "That polarisation, against √3 times the remanent one of (111) HfO2 films with Ce, Y or Zr: 2.1 times as large on 5 values (mark 20%); the changes are 46% off; 2 of 2 go the right way. This missed our marks. A remanent value counts only the part of a film that is polar and switches.", "The steepest slope of a uniform reversal's energy against its polarisation, on the route where it's least, against the coercive fields along c of (111) HfO2 films with Ce, Y or Zr: 7.7 times as large on 5 values (mark 50%). This missed our marks. Films switch by nuclei and moving walls.", "Barriers have no measured values. Other dopants weren't checked, nor the effects of vacancies or strain.", "VASP's r²SCAN+rVV10 differs by 4% on 22 barriers (of 74 meV per formula unit on average).", "In undoped crystals, on 24 barriers (of 106 meV per formula unit on average), the differences from the RPA are 5% for r²SCAN+rVV10, 7% for r²SCAN, 5% for PBEsol, 9% for LDA and 12% for HSE06.", "The free path is searched twice, the second time harder, and the lower sound one is kept. ", "Our DFT code warns that the Berry phases' mesh is coarse, but 2×2×4 k-points changed 15 polarisations by 0.3% at most.", "Another quasi-random arrangement of the dopants changed 48 uniform barriers by 11% on average, and 37 meV per formula unit at most."], "starting_state": {"r²SCAN+rVV10": {"a_b_c_A": [5.167, 4.919, 5.122], "angles_deg": [90.9, 89.3, 90.0], "volume_per_cation_site_A3": 32.54, "by_element": {"Al": {"coordination": 5.3, "bond_A": 1.921, "bader_charge_e": 2.6}, "Zr": {"coordination": 6.7, "bond_A": 2.127, "bader_charge_e": 2.69}, "Ta": {"coordination": 6.6, "bond_A": 2.03, "bader_charge_e": 3.03}, "O": {"coordination": 3.3, "bond_A": 2.103, "bader_charge_e": -1.35}}, "mean_anion_shifts_from_fluorite_A": {"tetragonal_along_a": 0.354, "polar_along_c": 0.279, "antipolar_along_c": 0.31}, "mean_stress_in_the_plane_GPa": -8.9}, "gap_eV": {"r²SCAN+rVV10": 4.12, "HSE06": 5.25}}, "uniform_reversal": {"by the tetragonal structure": {"motion": "The threefold oxygens go back through their fluorite sites, and the same layers end polar.", "barrier_meV_per_formula_unit": {"r²SCAN+rVV10": 40.6, "r²SCAN": 38.0, "PBEsol": 38.5, "HSE06": 36.5, "r²SCAN+rVV10 in VASP": 41.1}, "polarisation_uC_per_cm2": {"r²SCAN+rVV10": 56.5, "r²SCAN": 54.3, "PBEsol": 56.7, "LDA": 58.2}, "steepest_slope_as_a_field_there_and_back_MV_per_cm": {"r²SCAN+rVV10": [8.8, 10.9], "r²SCAN": [8.5, 10.4], "PBEsol": [9.0, 10.4], "LDA": [8.6, 10.3]}, "reversed_state's_energy_meV_per_formula_unit": {"r²SCAN+rVV10": 2.1, "r²SCAN": 2.4, "PBEsol": 2.6, "LDA": 2.3}, "r²SCAN+rVV10": {"tetragonal_minimum": "yes", "anions'_mean_travel_against_the_cations_A": 0.559, "effective_charge_of_an_anion_over_that_travel_e": -2.05, "images": {"charge_switched_uC_per_cm2": [0.0, 6.3, 14.0, 24.3, 32.2, 42.5, 53.1, 65.0, 76.4, 85.8, 97.3, 106.2, 112.9], "energy_meV_per_formula_unit": [0.0, 5.4, 19.0, 28.6, 24.0, 11.9, 5.0, 16.4, 34.1, 41.1, 28.9, 9.7, 2.1], "largest_force_left_eV_per_A": 0.03}}, "top": {"r²SCAN+rVV10": {"a_b_c_A": [5.167, 4.919, 5.129], "angles_deg": [89.5, 89.0, 90.0], "volume_per_cation_site_A3": 32.58, "by_element": {"Al": {"coordination": 4.7, "bond_A": 1.889, "bader_charge_e": 2.6}, "Zr": {"coordination": 6.4, "bond_A": 2.117, "bader_charge_e": 2.69}, "Ta": {"coordination": 6.1, "bond_A": 2.01, "bader_charge_e": 3.04}, "O": {"coordination": 3.1, "bond_A": 2.09, "bader_charge_e": -1.35}}, "mean_anion_shifts_from_fluorite_A": {"tetragonal_along_a": 0.322, "polar_along_c": -0.139, "antipolar_along_c": -0.131}, "mean_stress_in_the_plane_GPa": -10.3}, "gap_eV": {"r²SCAN+rVV10": 4.24, "HSE06": 5.39}}}, "with the layers changing roles": {"motion": "The spacer layers turn polar as the polar ones turn into spacers. Halfway is the Pbcn structure, or the tetragonal one where the antipolar shift vanishes.", "barrier_meV_per_formula_unit": {"r²SCAN+rVV10": 46.9, "r²SCAN": 44.7, "PBEsol": 42.6, "LDA": 38.4, "HSE06": 44.5, "r²SCAN+rVV10 in VASP": 46.5}, "polarisation_uC_per_cm2": {"r²SCAN+rVV10": 56.2, "r²SCAN": 53.9, "PBEsol": 56.1, "LDA": 57.7}, "steepest_slope_as_a_field_there_and_back_MV_per_cm": {"r²SCAN+rVV10": [10.0, 9.2], "r²SCAN": [9.5, 8.9], "PBEsol": [9.6, 9.1], "LDA": [9.2, 8.7]}, "reversed_state's_energy_meV_per_formula_unit": {"r²SCAN+rVV10": 9.7, "r²SCAN": 9.8, "PBEsol": 8.9, "LDA": 9.0}, "antipolar_shift_near_halfway_A": {"r²SCAN+rVV10": 0.03, "r²SCAN": 0.03, "PBEsol": 0.02, "LDA": 0.02}, "r²SCAN+rVV10": {"anions'_mean_travel_against_the_cations_A": 0.556, "effective_charge_of_an_anion_over_that_travel_e": -2.05, "images": {"charge_switched_uC_per_cm2": [0.0, 9.4, 19.1, 31.4, 42.4, 55.1, 68.5, 81.0, 89.1, 96.0, 101.4, 106.9, 112.4], "energy_meV_per_formula_unit": [0.0, 10.5, 29.6, 40.3, 36.7, 34.5, 41.2, 46.8, 42.7, 32.3, 22.0, 13.9, 9.7], "largest_force_left_eV_per_A": 0.04}}, "top": {"r²SCAN+rVV10": {"a_b_c_A": [5.167, 4.919, 5.121], "angles_deg": [90.8, 91.3, 90.0], "volume_per_cation_site_A3": 32.53, "by_element": {"Al": {"coordination": 5.6, "bond_A": 1.942, "bader_charge_e": 2.6}, "Zr": {"coordination": 6.3, "bond_A": 2.117, "bader_charge_e": 2.69}, "Ta": {"coordination": 6.2, "bond_A": 2.019, "bader_charge_e": 3.04}, "O": {"coordination": 3.1, "bond_A": 2.095, "bader_charge_e": -1.35}}, "mean_anion_shifts_from_fluorite_A": {"tetragonal_along_a": 0.311, "polar_along_c": -0.115, "antipolar_along_c": 0.113}, "mean_stress_in_the_plane_GPa": -10.0}, "gap_eV": {"r²SCAN+rVV10": 4.15, "HSE06": 5.28}}}, "across the cation planes": {"motion": "The threefold oxygens go on through a plane of cations, by the Pbcm structure. That moves charge the opposite way to the other two routes.", "barrier_meV_per_formula_unit": {"r²SCAN+rVV10": 108.8, "r²SCAN": 119.9, "PBEsol": 111.7, "LDA": 109.8, "HSE06": 138.1, "r²SCAN+rVV10 in VASP": 109.3}, "polarisation_uC_per_cm2": {"r²SCAN+rVV10": 69.8, "r²SCAN": 71.2, "PBEsol": 70.1, "LDA": 70.7}, "steepest_slope_as_a_field_there_and_back_MV_per_cm": {"r²SCAN+rVV10": [12.1, 13.2], "r²SCAN": [12.9, 13.8], "PBEsol": [12.6, 12.1], "LDA": [13.0, 12.3]}, "reversed_state's_energy_meV_per_formula_unit": {"r²SCAN+rVV10": 0.9, "r²SCAN": 1.2, "PBEsol": 1.5, "LDA": 1.0}, "r²SCAN+rVV10": {"anions'_mean_travel_against_the_cations_A": 0.724, "effective_charge_of_an_anion_over_that_travel_e": -1.96, "images": {"charge_switched_uC_per_cm2": [0.0, 8.2, 19.4, 33.6, 49.6, 67.3, 88.4, 106.2, 120.3, 131.1, 139.6], "energy_meV_per_formula_unit": [0.0, 9.1, 33.6, 67.9, 97.4, 109.0, 94.5, 63.3, 37.7, 11.2, 0.9], "largest_force_left_eV_per_A": 0.04}}, "top": {"r²SCAN+rVV10": {"a_b_c_A": [5.167, 4.919, 5.067], "angles_deg": [90.4, 90.0, 90.0], "volume_per_cation_site_A3": 32.2, "by_element": {"Al": {"coordination": 5.4, "bond_A": 1.942, "bader_charge_e": 2.6}, "Zr": {"coordination": 6.2, "bond_A": 2.119, "bader_charge_e": 2.67}, "Ta": {"coordination": 5.8, "bond_A": 1.984, "bader_charge_e": 3.0}, "O": {"coordination": 3.0, "bond_A": 2.082, "bader_charge_e": -1.34}}, "mean_anion_shifts_from_fluorite_A": {"tetragonal_along_a": 0.369, "polar_along_c": 0.62, "antipolar_along_c": 0.622}, "mean_stress_in_the_plane_GPa": -5.4}, "gap_eV": {"r²SCAN+rVV10": 3.96, "HSE06": 5.05}}}}, "easiest_uniform_route": {"r²SCAN+rVV10": "by the tetragonal structure", "r²SCAN": "by the tetragonal structure", "PBEsol": "by the tetragonal structure", "HSE06": "by the tetragonal structure", "r²SCAN+rVV10 in VASP": "by the tetragonal structure"}, "lowest_free_path_found": {"search": "PET-MAD relaxed 14 paths, towards 3 reversed states. The one that was kept, by its r²SCAN+rVV10 top, began as the route with the layers changing roles, taken as a moving front. It has 2 high summits in PET-MAD, of which r²SCAN+rVV10 refined 1.", "barrier_meV_per_formula_unit": {"r²SCAN+rVV10": 26.8, "r²SCAN": 24.8, "PBEsol": 25.8, "LDA": 21.5, "HSE06": 24.3, "r²SCAN+rVV10 in VASP": 26.3}, "r²SCAN+rVV10": {"barrier_eV_per_cell": 0.86, "barrier_over_the_lowest_uniform_one": 0.66, "rows_of_oxygen_at_the_top": {"under a fifth of the way": 2, "on their way": 6, "over four fifths of the way": 8}}, "top": {"r²SCAN+rVV10": {"a_b_c_A": [5.167, 4.919, 5.131], "angles_deg": [91.0, 91.2, 90.0], "volume_per_cation_site_A3": 32.59, "by_element": {"Al": {"coordination": 5.1, "bond_A": 1.894, "bader_charge_e": 2.6}, "Zr": {"coordination": 6.5, "bond_A": 2.123, "bader_charge_e": 2.69}, "Ta": {"coordination": 6.3, "bond_A": 2.015, "bader_charge_e": 3.04}, "O": {"coordination": 3.1, "bond_A": 2.096, "bader_charge_e": -1.35}}, "mean_anion_shifts_from_fluorite_A": {"tetragonal_along_a": 0.32, "polar_along_c": -0.133, "antipolar_along_c": 0.134}, "mean_stress_in_the_plane_GPa": -9.5}, "gap_eV": {"r²SCAN+rVV10": 4.11, "HSE06": 5.24}}}, "changes": {"from": "ZrO2 with Al on 6.25% of the cation sites and Ta on 6.25% of the cation sites, as a (001) film at 0% biaxial strain", "the barrier to uniform reversal by the tetragonal structure, in meV per formula unit": {"r²SCAN+rVV10": 12.1, "PBEsol": 9.3, "HSE06": 12.0, "methods_agree_on_the_sign": "yes among these, but there is no value in r²SCAN", "note": "The other case's record lists a doubt on this."}, "the barrier to uniform reversal with the layers changing roles, in meV per formula unit": {"r²SCAN+rVV10": 14.8, "PBEsol": 12.9, "LDA": -1.1, "HSE06": 14.7, "methods_agree_on_the_sign": "too close to tell among these, but there is no value in r²SCAN", "note": "The other case's record lists a doubt on this."}, "the barrier to uniform reversal across the cation planes, in meV per formula unit": {"r²SCAN+rVV10": -25.3, "r²SCAN": -31.2, "PBEsol": -23.8, "LDA": -18.0, "HSE06": -32.9, "methods_agree_on_the_sign": "yes"}, "the barrier on the lowest free path found, in meV per formula unit": {"r²SCAN+rVV10": 6.1, "PBEsol": 3.3, "LDA": -0.8, "HSE06": 6.7, "methods_agree_on_the_sign": "too close to tell among these, but there is no value in r²SCAN", "note": "The other case's record lists a doubt on this. The two paths lead to different reversed states, by different routes, which the methods can rank differently."}, "the polarisation that reverses by the tetragonal structure, in μC/cm²": {"r²SCAN+rVV10": 9.4, "r²SCAN": 10.4, "PBEsol": 8.4, "LDA": 6.8, "methods_agree_on_the_sign": "yes"}, "the polarisation that reverses across the cation planes, in μC/cm²": {"r²SCAN+rVV10": -5.2, "r²SCAN": -6.6, "PBEsol": -4.1, "LDA": -2.1, "methods_agree_on_the_sign": "yes"}}, "r²SCAN+rVV10_structure_at_the_top_by_the_tetragonal_structure": {"cell_A": [[10.334, 0.0, 0.0], [0.0, 9.838, 0.0], [0.175, 0.088, 10.255]], "fractional_positions": {"Al": "0.9814 0.9953 0.0163; 0.4808 0.4962 0.5297", "Zr": "0.9872 0.0107 0.5242; 0.0036 0.2367 0.2628; 0.0103 0.2321 0.7848; 0.9888 0.4976 0.0220; 0.9988 0.5030 0.5222; 0.0023 0.7583 0.2621; 0.0073 0.7481 0.7783; 0.2637 0.0129 0.2768; 0.2594 0.0069 0.7825; 0.2464 0.2471 0.0301; 0.2424 0.2496 0.5329; 0.2565 0.5039 0.7772; 0.2388 0.7518 0.0234; 0.2371 0.7584 0.5180; 0.4962 0.9994 0.0285; 0.4885 0.0033 0.5312; 0.5068 0.2515 0.2836; 0.5063 0.2571 0.7738; 0.4879 0.5043 0.0344; 0.5128 0.7347 0.2926; 0.7555 0.0000 0.2778; 0.7509 0.0043 0.7786; 0.7404 0.2420 0.0235; 0.7381 0.2496 0.5255; 0.7659 0.5016 0.2816; 0.7624 0.5020 0.7713; 0.7417 0.7429 0.0321; 0.7465 0.7444 0.5295", "Ta": "0.2563 0.5139 0.2843; 0.5100 0.7363 0.7790", "O": "0.1528 0.1248 0.1586; 0.1072 0.1247 0.4014; 0.1403 0.1120 0.6532; 0.1000 0.0969 0.9127; 0.0869 0.3594 0.1209; 0.1708 0.3724 0.3781; 0.0865 0.3581 0.6291; 0.1624 0.3484 0.8729; 0.1486 0.6149 0.1535; 0.1064 0.6202 0.3897; 0.1540 0.6161 0.6440; 0.1063 0.6092 0.8992; 0.0762 0.8638 0.0992; 0.1576 0.8630 0.3607; 0.0754 0.8545 0.6121; 0.1725 0.8426 0.8545; 0.4009 0.1368 0.1526; 0.3580 0.1395 0.4042; 0.3898 0.1389 0.6535; 0.3572 0.1304 0.9050; 0.3308 0.3939 0.1497; 0.4174 0.4023 0.3893; 0.3427 0.3929 0.6340; 0.4029 0.3864 0.8953; 0.3906 0.6402 0.1531; 0.3490 0.6348 0.3956; 0.4164 0.6340 0.6456; 0.3588 0.6391 0.8918; 0.3294 0.9004 0.1160; 0.4076 0.8860 0.3819; 0.3270 0.8973 0.6223; 0.4200 0.8858 0.8682; 0.6468 0.1126 0.1520; 0.6041 0.1133 0.4052; 0.6381 0.1265 0.6555; 0.6028 0.1196 0.9017; 0.5797 0.3526 0.1182; 0.6706 0.3470 0.3607; 0.5843 0.3795 0.6188; 0.6601 0.3613 0.8715; 0.6418 0.6091 0.1571; 0.5998 0.6022 0.4242; 0.6573 0.6430 0.6753; 0.5994 0.6175 0.9037; 0.5845 0.8565 0.1400; 0.6556 0.8571 0.3888; 0.5786 0.8696 0.6484; 0.6581 0.8598 0.8887; 0.9034 0.1153 0.1349; 0.8536 0.1382 0.3921; 0.8893 0.1439 0.6449; 0.8520 0.1363 0.8920; 0.8369 0.3793 0.1293; 0.9234 0.3939 0.3691; 0.8329 0.4024 0.6116; 0.9120 0.3889 0.8716; 0.8944 0.6256 0.1477; 0.8571 0.6389 0.3977; 0.9027 0.6365 0.6467; 0.8541 0.6353 0.8985; 0.8374 0.8747 0.1395; 0.9089 0.8928 0.3787; 0.8296 0.8977 0.6270; 0.9139 0.8955 0.8821"}}, "run_times": ["tighter r²SCAN+rVV10 relaxations of the phases in our DFT code, 6 runs (96 atoms): 47 to 111 s each on 8 vCPUs (AMD EPYC 9755, Intel Xeon).", "one route's r²SCAN+rVV10 relaxations and elastic bands in our DFT code, with starts and steps from PET-MAD, 4 runs (96 atoms): 824 to 1,269 s each on 8 vCPUs (AMD EPYC 9755).", "a search for paths with PET-MAD, and its r²SCAN+rVV10 saddles in our DFT code, 2 runs (96 atoms): 1,187 to 1,613 s each on 16 vCPUs (Intel Xeon 6975P-C).", "r²SCAN+rVV10 single points in our DFT code, with a search for lower electronic states and Bader charges (96 atoms): 1,443 s on 8 vCPUs (AMD EPYC 9755).", "the phases, bands and saddle relaxed again in r²SCAN, in our DFT code, with steps from PET-MAD (96 atoms): 2,052 s on 8 vCPUs (AMD EPYC 9755).", "tighter r²SCAN relaxations of the phases in our DFT code (96 atoms): 270 s on 8 vCPUs (AMD EPYC 9755).", "r²SCAN single points in our DFT code, with a search for lower electronic states (96 atoms): 712 s on 8 vCPUs (AMD EPYC 9755).", "the phases, bands and saddle relaxed again in PBEsol, in our DFT code, with steps from PET-MAD (96 atoms): 1,433 s on 8 vCPUs (AMD EPYC 9755).", "tighter PBEsol relaxations of the phases in our DFT code (96 atoms): 148 s on 8 vCPUs (AMD EPYC 9755).", "PBEsol single points in our DFT code, with a search for lower electronic states (96 atoms): 139 s on 8 vCPUs (AMD EPYC 9755).", "the phases, bands and saddle relaxed again in LDA, in our DFT code, with steps from PET-MAD (96 atoms): 1,842 s on 8 vCPUs (AMD EPYC 9755).", "tighter LDA relaxations of the phases in our DFT code (96 atoms): 166 s on 8 vCPUs (AMD EPYC 9755).", "LDA single points in our DFT code, with a search for lower electronic states (96 atoms): 158 s on 8 vCPUs (AMD EPYC 9755).", "HSE06 single points in our DFT code, with a search for lower electronic states (96 atoms): 64 s on one H100.", "r²SCAN+rVV10 single points in our DFT code, with a search for lower electronic states and Berry phases (96 atoms): 1,860 s on 8 vCPUs (AMD EPYC 9755).", "r²SCAN single points in our DFT code, with a search for lower electronic states and Berry phases (96 atoms): 1,933 s on 8 vCPUs (AMD EPYC 9755).", "PBEsol single points in our DFT code, with a search for lower electronic states and Berry phases (96 atoms): 421 s on 8 vCPUs (AMD EPYC 9755).", "LDA single points in our DFT code, with a search for lower electronic states and Berry phases (96 atoms): 379 s on 8 vCPUs (AMD EPYC 9755)."]}